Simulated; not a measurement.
{"formula": "CuHgSCl", "space_group": "Pbam", "property": "relaxed structure and formation energy", "method": {"name": "r²SCAN+rVV10", "program": "dft"}, "notes": ["The values with spin–orbit coupling rest on a further run, with no atom moved. All the others leave it out.", "The hull is built from a list of measured and predicted phases of these elements, in the same method. Most of those were relaxed by a learned potential and then loosely by DFT, which in a few left the potential's cell as it was.", "In our tests the cohesive energies of 22 transition metals missed by 0.4 eV per atom on average, and a compound carries its elements' errors in proportion.", "A label such as Cu1 counts that element's sites, in the structure's order.", "r²SCAN binds monovalent Cu in halides too weakly against divalent Cu and the metal, by 0.3 to 0.5 eV for each Cu atom in our tests against measurement. So it makes the real CuCl, CuBr and CuI unstable, and halides with less Cu too stable.", "r²SCAN+rVV10 puts Cu's and Ag's filled d levels too high, so such a compound's gap is typically 0.6 to 1.1 eV too narrow, and can close."], "structure": {"cell": {"a": 9.847, "b": 17.855, "c": 3.989}, "sites": [["Cu", "4g", 0.0664, 0.0668, 0], ["Cu", "4g", 0.0959, 0.625, 0], ["Hg", "4h", 0.0249, 0.2327, 0.5], ["Hg", "4h", 0.2445, 0.3909, 0.5], ["S", "4h", 0.0065, 0.366, 0.5], ["S", "4h", 0.0114, 0.9001, 0.5], ["Cl", "4g", 0.2245, 0.5148, 0], ["Cl", "4g", 0.2526, 0.23, 0]], "relaxed_in": "r²SCAN+rVV10", "before_relaxation": {"source": "a measured one from the Crystallography Open Database", "space_group": "Pbam", "cell": {"a": 9.84, "b": 17.751, "c": 4.096}, "sites": [["Cu", "4g", 0.0726, 0.0825, 0], ["Cu", "4g", 0.0912, 0.6167, 0], ["Hg", "4h", 0.0143, 0.2401, 0.5], ["Hg", "4h", 0.2468, 0.3913, 0.5], ["S", "4h", 0.0092, 0.3732, 0.5], ["S", "4h", 0.0125, 0.8921, 0.5], ["Cl", "4g", 0.2356, 0.5111, 0], ["Cl", "4g", 0.2489, 0.2304, 0]]}}, "values": {"formation_energy_eV_per_atom": -0.509, "energy_above_hull_meV_per_atom": 6, "cohesive_energy_eV_per_atom": 2.82, "band_gap_eV": 0.75, "gap_is_direct": false, "least_direct_gap_eV": 0.78, "density_g_per_cm3": 6.28, "volume_Å3_per_atom": 21.92, "magnetic_order": "none", "formation_energy_with_spin_orbit_eV_per_atom": -0.509, "band_gap_with_spin_orbit_eV": 0.76, "least_direct_gap_with_spin_orbit_eV": 0.79, "dimensions_of_bonding": 3, "is_polar": false, "nearest_neighbours_Å": {"Cu–S": 2.22, "Cu–Cl": 2.26, "Hg–S": 2.39}, "neighbours": {"Cu1": "2 S at 2.22 Å, 1 Cl at 2.26 Å and 1 Cu at 2.72 Å [CuS₂Cl trigonal plane]", "Cu2": "2 S at 2.24 Å and 2 Cl at 2.34 and 2.39 Å [CuS₂Cl₂ tetrahedron, angles 103 to 126°]", "Hg1 and Hg2": "2 S at 2.39 to 2.41 Å (167 to 173° apart) and 2 Cl at 2.98 to 3.00 Å [HgS₂Cl₂, with angles of 83 to 173°; 2 more Cl at 3.41 to 3.50 Å]", "S1 and S2": "2 Cu at 2.22 to 2.24 Å and 2 Hg at 2.39 to 2.41 Å", "Cl1": "2 Cu at 2.26 and 2.34 Å (98° apart) and 2 Hg at 2.98 Å", "Cl2": "1 Cu at 2.39 Å and 2 Hg at 3.00 Å"}, "shortest_distances_of_other_pairs_Å": {"Cu–Hg": 3.44, "Hg–Hg": 3.53}, "lowest_mixture_of_other_formulas": [{"formula": "HgCl", "space_group": "I4/mmm", "share_of_atoms": 0.5, "formation_energy_eV_per_atom": -0.738, "structure_is_from": "the Materials Project"}, {"formula": "CuS", "space_group": "R-3m", "share_of_atoms": 0.5, "formation_energy_eV_per_atom": -0.291, "structure_is_from": "our own calculations"}], "energy_above_that_mixture_meV_per_atom": 6}, "measured": ["Measured at an unlisted temperature: a = 9.840 Å, b = 17.751 Å and c = 4.096 Å (Beck and Rompel, Zeitschrift für anorganische und allgemeine Chemie 629, 421, 2003; COD 1535018). The relaxed volume is 2.0% smaller. In the measured cell, the relaxed fractional coordinates put every atom within 0.29 Å of its measured place.", "Measured on CuHgSCl (orthorhombic): band gap 1.52 eV (298 K).", "Measured on CuHgSCl (orthorhombic): density 6.16 g/cm³ (295 K, calculated from X-ray cell).", "Measured on CuHgSCl (orthorhombic): density 6.16 g/cm³ (298 K, experimental density).", "Measured: volume 22.36 Å³/atom (diffraction)."], "notes_on_the_results": {"notes": ["DFT reaches this structure both by itself and after a learned potential has taken the relaxation's first steps. No distortion of lower symmetry was looked for, except any that an order of spins or orbitals brings, so the crystal may be unstable against one.", "Through its 2 S and 1 Cl, Cu1 shares corners with 3 Cu (Cu–Cl/S–Cu 98 to 128°) and 6 Hg. Through its 2 S and 2 Cl, Cu2 shares corners with 3 Cu (Cu–Cl/S–Cu 98 to 126°) and 8 Hg. Through its 2 S and 2 Cl, Hg1 shares corners with 6 Cu and 4 Hg (Hg–S/Cl–Hg 83 to 96°). Through its 2 S and 2 Cl, Hg2 shares corners with 8 Cu and 4 Hg (Hg–S/Cl–Hg 84 to 96°).", "The crystal's strongest bonds, judged by their lengths, formed layers before its relaxation, and now form a three-dimensional network. A bond that joins them, Cu–Cu, has shortened from 3.26 to 2.72 Å.", "The formation energy is relative to fcc Cu, solid Hg, orthorhombic S₈ and Cl₂ molecules.", "The CuS in the mixture lies 8 meV per atom below a measured form, which is in space group P6_3/mmc (COD 9009723).", "Another structure of this formula, one from the Materials Project in space group Pmma, lies 10 meV per atom above the crystal.", "The relaxed crystal is itself among the listed phases, one from the Materials Project, and the Materials Project or the COD lists a sample in its space group.", "No moments survive from a start with parallel spins.", "The band gap is indirect, from the zone-boundary point k = (0.5, 0.5, 0) to Γ. The least direct gap lies at Γ. Here k is in the reciprocal axes of the conventional cell."], "on_the_method": {"known_error": "On compounds with a large volume per atom in our tests, it missed measured formation enthalpies by 0.06 eV per atom and volumes by 1.7% on average. Its competing phases and elements may have used any of our builds. Put on one zero, their energies agreed within 0.13 meV per atom in nine of ten, but about one magnetic run in fifty ended in another state."}}, "run_times": {"relaxation_and_ground_state": ["The learned potential PET-MAD, first guess at the structure, which DFT may not use (32 atoms): 15 s on 4 vCPUs (AMD EPYC).", "r²SCAN+rVV10 single point, 5 runs (32 atoms): from 19 s (64 k-points) to 27 s (16 k-points, spin-polarised) on 16 vCPUs, summing to 1.9 min.", "r²SCAN+rVV10 single point (32 atoms, 20 k-points): 36 s on 4 vCPUs (Intel Xeon).", "r²SCAN+rVV10 relaxation, 3 runs (32 atoms): from 9 s (16 k-points, 2 steps) to 55 s (36 k-points, 6 steps) on 16 vCPUs, summing to 78 s.", "r²SCAN+rVV10 single point with band energies, 2 runs (32 atoms, 32 k-points): 28 s (bands at 8 k-points) and 47 s (bands at 47 k-points) on 16 vCPUs (Intel Xeon).", "r²SCAN+rVV10+SOC single point with band energies (32 atoms, 20 k-points, bands at 12 k-points): 53 s on 16 vCPUs (Intel Xeon).", "Together these used 89 vCPU-minutes."]}}